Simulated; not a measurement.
{"fragment": "SiHN(C(CH3)(NCH3))(CH3)", "formula": "SiC4H10N2", "face": "NiSi₂(111)", "about": "Part of a network of reactions for the thermal atomic layer deposition of NiSi2 on itself. The slab was cut from the crystal at rev-vdW-DF2's lattice (a = 5.437 Å), and is 10.9 Å thick, with its lowest 50% of atoms held and Si outermost. In rev-vdW-DF2 it had the lowest surface energy of 18 endings of 9 low-index faces that aren't polar, each in its smallest cell, at chemical potentials midway between those of the film's equilibria with its two neighbouring solids. In rev-vdW-DF2's tests of this slab with Cl, CO and an adatom, a finer k-mesh than the energies' moved an energy of adsorption by up to 0.02 eV (2.5%), a wider cell (where the site was the same) by 0.009 eV (1.1%), and more held layers by 0.01 eV (1.2%), where the percentages are of those energies' mean size.", "method": "Plane-wave PAW DFT. rev-vdW-DF2 made the structures and vibrations, from starts that learned potentials proposed, and r²SCAN+rVV10, optB88-vdW and RPBE are single points on those structures. optB88-vdW is close kin to rev-vdW-DF2, so their agreement shows little, and RPBE has no dispersion, so it binds large fragments too weakly. A star marks what is adsorbed. Each fragment is alone in its cell on a clean face, where a film that grows is crowded and rough. Energies are electronic, with no zero-point energy unless they say so. The slab is Ni36Si72, with its lowest 54 atoms held, in a cell of 1.15 nm² by 30 Å, with a dipole correction. Its k-mesh is 2×2 shifted for structures and 3×3 shifted for energies, which are extrapolated from a Gaussian smearing of 0.2 eV. Each energy had a search for lower electronic states. rev-vdW-DF2's also tested for a magnet, and the other methods have spin only where it found one. Free molecules and solids were relaxed in rev-vdW-DF2 too, in cells and meshes of their own, and each method has one cutoff for them and the slab. Atoms count as bonded within 1.22 times the sum of their covalent radii plus 0.1 Å, and hollows of different stacking aren't told apart. Wavenumbers are with the slab held still, so by the reduced mass the stretch of a bond to one of its atoms is too low, by up to about half where that atom is much the lighter.", "search": "The learned potential PET-MAD relaxed 112 starts, which were made by docking it at random sites. It then tried 96 changes to the lowest. Another learned potential relaxed 144 more starts. DFT relaxed 3 of the proposed structures.", "known_errors": ["Against 9 binding energies of H, O and small molecules on Ru, Rh and Ir, derived from measurements, the mean absolute error was 0.33 eV (29% of the mean size) in rev-vdW-DF2, 0.49 (43%) in r²SCAN+rVV10, 0.33 (29%) in optB88-vdW and 0.29 (25%) in RPBE. In rev-vdW-DF2, all of them were too strong. RPBE's error is mostly that of NH₃ and two alkanes, which it binds too weakly or not at all. In rev-vdW-DF2, 7 differences between them of over 0.2 eV (0.61 on average) were 25% off, and 100% had the right sign. So rev-vdW-DF2 missed our pass mark (0.2 eV and 25%, with differences under 50% off and 85% right in sign). Trends between faces are barely tested. No measured case had a halogen, a precursor or a large ligand, or was on Mo or a compound.", "A random 75 early fragments were searched again, about three times as hard and from another seed. In rev-vdW-DF2 that found a state over 0.1 eV lower (3% of a mean formation energy) in 6 of them, by at most 0.8 eV. The larger ones among them had had about 50 to 65 starts on PET-MAD, where later ones have 112."], "first_starts_that_became_something_else_on_PET-MAD": {"[CH3][N]1[SiH]2[N]([CH3])[C]12[CH3]*": 7, "Me-amd* + SiH*": 4, "CH3CNCH3* + SiHNCH3*": 2, "SiHC(CH3)(NCH3)2*": 1}, "formation_energy_eV": {"reaction": "4 CH4(g) + 2 NH3(g) + SiH4(g) → SiHN(C(CH3)(NCH3))(CH3)* + 8 H2(g)", "rev-vdW-DF2": 2.9, "r²SCAN+rVV10": 3.31, "optB88-vdW": 2.83, "RPBE": 5.18, "range": "2.35 eV, 66% of their mean size (0.48 eV without RPBE)", "signs": "agree"}, "in_rev-vdW-DF2": {"bonded": "N to 1 Si; Si to 1 Ni and 1 Si", "bonds_to_the_slab_Å": {"N5–Si(s)": [1.89], "Si16–Ni(s)": [2.24], "Si16–Si(s)": [2.29]}, "own_bonds_Å": {"C1–N5": 1.47, "N5–C6": 1.34, "C6–C7": 1.5, "C6–N11": 1.33, "N11–C12": 1.47, "N11–Si16": 1.82, "Si16–H17": 1.5}, "bader_charge_e": -0.11, "bader_charges_e": {"C1": 0.3, "N5": -1.38, "C6": 1.03, "C7": 0.01, "N11": -1.42, "C12": 0.32, "Si16": 1.39}, "work_function_eV": {"clean": 4.74, "with_it": 3.28}, "d_band_centre_of_the_bonded_atoms_when_clean_eV": -2.67, "largest_move_of_a_slab_atom_Å": 0.17, "poses_and_their_eV_above_it_on_the_structures_mesh": [["N to 1 Si; Si to 1 Ni and 1 Si", 0.0], ["N to 1 Si; Si to 1 Ni and 2 Si", 0.06]], "structure_Å": "C1 0.00 0.00 2.51; H2 0.53 -0.90 2.14; H3 -0.01 0.00 3.61; H4 0.56 0.88 2.17; N5 -1.37 0.10 1.99; C6 -2.33 -0.51 2.70; C7 -2.00 -1.66 3.60; H8 -1.03 -2.10 3.33; H9 -1.96 -1.35 4.66; H10 -2.77 -2.44 3.50; N11 -3.60 -0.11 2.57; C12 -4.67 -0.80 3.30; H13 -5.56 -0.16 3.29; H14 -4.39 -0.98 4.35; H15 -4.94 -1.75 2.81; Si16 -4.14 1.28 1.53; H17 -4.64 2.25 2.55; Si(s) -1.55 0.44 0.14; Ni(s) -3.45 1.56 -0.59; Si(s) -5.60 0.41 0.00"}, "run_times": ["a search for a fragment's poses with the learned potential PET-MAD (125 atoms): 1,071 s on 16 vCPUs (Intel Xeon).", "relaxations with a learned potential, and not DFT (125 atoms): 33 s on one shared H100.", "rev-vdW-DF2 relaxation of a slab, 4 runs (108 to 125 atoms): 33 to 396 s each on 16 vCPUs (AMD EPYC, Intel Xeon).", "rev-vdW-DF2 single point on a slab, with a search for lower electronic states, 4 runs (108 to 125 atoms): 26 to 731 s each on 16 vCPUs (AMD EPYC, Intel Xeon).", "r²SCAN+rVV10 single point on a slab, with a search for lower electronic states, 2 runs (108 to 125 atoms): 154 to 226 s each on 16 vCPUs (AMD EPYC).", "optB88-vdW single point on a slab, with a search for lower electronic states, 2 runs (108 to 125 atoms): 47 to 82 s each on 16 vCPUs (AMD EPYC, Intel Xeon).", "RPBE single point on a slab, with a search for lower electronic states, 2 runs (108 to 125 atoms): 34 to 126 s each on 16 vCPUs (AMD EPYC, Intel Xeon).", "rev-vdW-DF2 force constants of an adsorbate by finite differences in the DFT code, 3 runs (125 atoms): 668 to 1,657 s each on 16 vCPUs (AMD EPYC, Intel Xeon)."]}